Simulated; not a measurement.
{"formula": "C17H17N3Zn", "space_group": "C2/c", "property": "Bader charges", "method": {"name": "r²SCAN+rVV10, with Bader's analysis of the density", "program": "our DFT code", "known_error": "In our tests on over 100 crystals, our DFT code's and VASP's mean charges of an element differed by 0.01 e in the median, and by about 0.3 e at most, in perchlorates, where our DFT code's match a calculation with all the electrons."}, "notes": ["Sites are numbered by element in the order of the structure's list, and are given only where an element's atoms differ by 0.05 e or more.", "A Bader charge is not an oxidation state: in a salt it's usually smaller, and in an alloy it also counts how the atoms share the space.", "Our own script averages the atoms' charges, and gives any maximum of the density on a bond between two like atoms of a non-metal or metalloid to those atoms."], "caution": "The crystal's structure or ground state is in some doubt; see the notes after the results.", "structure": {"cell": {"a": 17.254, "b": 8.924, "c": 11.658, "beta": 128.33}, "sites": [["N", "4e", 0, 0.0274, 0.25], ["N", "8f", 0.0928, 0.192, 0.1812], ["H", "4e", 0, 0.5951, 0.25], ["H", "8f", 0.0878, 0.2642, 0.6782], ["H", "8f", 0.0962, 0.3841, 0.5162], ["H", "8f", 0.1352, 0.4749, 0.4267], ["H", "8f", 0.1298, 0.4019, 0.157], ["H", "8f", 0.1514, 0.1379, 0.6123], ["H", "8f", 0.1806, 0.295, 0.4992], ["H", "8f", 0.2277, 0.3094, 0.0812], ["H", "8f", 0.2375, 0.0297, 0.0576], ["Zn", "4e", 0, 0.2741, 0.25], ["C", "4e", 0, 0.7166, 0.25], ["C", "8f", 0.0479, 0.0485, 0.7116], ["C", "8f", 0.0494, 0.2048, 0.7104], ["C", "8f", 0.0991, 0.0435, 0.1717], ["C", "8f", 0.1142, 0.3653, 0.4419], ["C", "8f", 0.1379, 0.2825, 0.1489], ["C", "8f", 0.1499, 0.0183, 0.6256], ["C", "8f", 0.1922, 0.2303, 0.1059], ["C", "8f", 0.1976, 0.0767, 0.0934]], "relaxed_in": "r²SCAN+rVV10", "starting_structure": "a measured one from the Crystallography Open Database"}, "values": {"mean_charges_e": {"N": -1.31, "H": 0.03, "Zn": 1.0, "C": 0.14}, "charges_of_unlike_sites_e": {"H1": 0.11, "H2": 0.07, "H3": -0.06, "H4": -0.06, "H5": 0.07, "H6": 0.09, "H7": -0.03, "H8": 0.06, "H9": 0.08, "C1": -0.02, "C2": 0.55, "C3": -0.03, "C4": 0.55, "C5": -0.37, "C6": 0.58, "C7": -0.03, "C8": -0.03, "C9": -0.03}, "mean_basin_volumes_Å3": {"N": 13.5, "H": 6.8, "Zn": 12.9, "C": 10.5}}, "ground_state": {"method": "r²SCAN+rVV10", "program": "our DFT code", "energy_above_hull_meV_per_atom": 199, "magnetic_order": "none"}, "notes_on_the_results": {"notes": ["The remaining notes are on the crystal's structure and ground state.", "Its volume ends 5% smaller than in the measured structure from which it began. The calculation leaves out thermal and zero-point expansion.", "In our tests on crystals of molecules, so narrow a gap in r²SCAN+rVV10 was typically 25 to 40% narrower than HSE06's, which may itself be too narrow."]}, "run_times": {"this_property": ["Our DFT code, r²SCAN+rVV10 single point with Bader charges (76 atoms, 60 k-points): 34 s on 16 vCPUs (AMD EPYC)."]}}